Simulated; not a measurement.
{"material": "CaSnO₃/SrHf₀.₅Ti₀.₅O₃ on SrHf₀.₅Ti₀.₅O₃(001)", "family": "junctions of perovskite oxides", "design": {"substrate": "SrHf0.5Ti0.5O3", "face": "001", "first": "CaSnO3", "second": "SrHf0.5Ti0.5O3"}, "junction": "CaSnO₃/SrHf₀.₅Ti₀.₅O₃ on SrHf₀.₅Ti₀.₅O₃(001)", "structure": "perovskite", "substrate": "SrHf₀.₅Ti₀.₅O₃", "face": "(001)", "method": {"program": "dft", "version": "0.2.0 for most permittivities and relaxations of superlattices", "settings": "PAW at 520 eV. Each layer is relaxed in r²SCAN as a strained bulk crystal. Its band edges are those of a dielectric-dependent hybrid, which is PBE0 with its share of exact exchange set once to the inverse of the layer's electronic permittivity in r²SCAN. r²SCAN adds the shifts from a finer k-mesh and from spin–orbit coupling. The potentials at the atoms of an r²SCAN superlattice line up the two layers, whose middles are held while the interfaces relax, and the barriers are the mean of its two interfaces'."}, "check_against_measurements": {"summary": "The barrier for holes was compared with five measured junctions (Schafranek et al., 2011; Treske et al., 2015; Baniecki et al., 2017; Kim et al., 2019; Hoffmann et al., 2026), which are too few for a verdict. Two of the five are photoemission values that their authors think 0.3 and 0.4 eV too small, and two more junctions were left out since laboratories disagree. Its mean error was 0.58 eV in a value, more than the measured values' mean size of 0.34 eV, and 0.43 eV in a change between two junctions, which beats predicting no change (0.73 eV) only through one of the five. Two barriers calculated as 1.1 eV were measured as 0.16 and 0.30 eV, and one calculated as −0.54 eV as 0.15 eV. HSE06, which hadn't been chosen beforehand, did better on the same five, with 0.37 eV in a value and 0.16 eV in a change. The barrier for electrons did worse than predicting no change, with a mean error of 1.2 eV on six junctions, whose values were derived from valence offsets and gaps, or from tunnelling fits that their authors call underestimates (Kim et al., 2017 and 2019; Cho et al., 2021). Alloys and the gaps are unchecked.", "properties": {"barrier for holes": {"bar": "missed, with too few cases, an error in a change of 0.43 eV, against a bar of 0.35 and 0.73 for predicting no change, and an error in a value of 0.58 eV, against a bar of 0.17", "least_change_taken_as_resolved": "0.75 eV"}}, "failed": {"barrier for electrons": "an error in a change of 0.83 eV, against a bar of 0.13 and 0.27 for predicting no change"}}, "warnings": "An alloy is one small ordered cell, the interfaces are undoped, and the atoms don't vibrate. Whether a layer could be grown, or would relax its strain, separate or take another structure, is untested. Each bulk layer keeps a centre of inversion, so a ferroelectric is calculated unpolarised. The superlattice's free planes can polarise. In five junctions with a titanate, barring their moves in the plane changed the r²SCAN line-up by up to 0.05 eV. Relaxed in the DFT code's r²SCAN, eleven alloys' lattice constants lay from 0.1% below to 0.8% above the interpolated ones, so an alloy's strains can be out by that much. Two B cations in equal amounts are in rock-salt order, whose gap may be far from a random alloy's. The layers share an AO plane at one interface and a BO₂ plane at the other, and the barriers are the mean of the two. Those planes leave no charge even where the cations' valences differ, so any electron gas is left out.", "definitions": "The barrier for electrons is the second layer's conduction edge less the first's, and that for holes is the first's valence edge less the second's. Of the four methods, the last is the result, and the only one that the check against measurements speaks of. The substrate only sets the lattice in the plane. Strain is positive under tension, against a lattice that in an alloy is interpolated linearly between calculated ones.", "barriers_from_the_first_layer_into_the_second_eV": {"r²SCAN": {"electrons": 0.303, "holes": -0.23}, "HSE06": {"electrons": 0.603, "holes": -0.283}, "dielectric-dependent hybrid": {"electrons": 0.487, "holes": -0.527}, "that hybrid with spin–orbit coupling": {"electrons": 0.461, "holes": -0.526}}, "calculated_alignment": "staggered (type II)", "layers": [{"material": "CaSnO₃", "is_an_ordered_model_of_an_alloy": false, "strains_along_the_cell_vectors_in_the_plane_percent": [1.05, 1.05], "principal_strains_in_the_plane_percent": [1.05, 1.05], "strain_along_the_growth_percent": -0.8, "mean_bonds_A": {"Sn–O": 2.071}, "mean_B_O_B_angles_degrees": {"in the plane": 148.2, "across the plane": 144.7}, "electronic_permittivity_r2scan": 3.96, "share_of_exact_exchange": 0.252, "orbitals_of_the_edges_r2scan": {"valence": {"O 2p": 0.99, "Sn 4d": 0.007}, "conduction": {"O 2s": 0.239, "O 2p": 0.234, "Sn 5s": 0.383, "Ca 3s": 0.007, "Ca 4s": 0.137}}, "gap_eV": {"r²SCAN": 3.155, "HSE06": 4.047, "dielectric-dependent hybrid": 4.789, "that hybrid with spin–orbit coupling": 4.792}, "structure_before_relaxing_A": {"symbols": ["O", "O", "O", "O", "O", "O", "O", "O", "O", "O", "O", "O", "Sn", "Sn", "Sn", "Sn", "Ca", "Ca", "Ca", "Ca"], "cell": [[5.652, 0.0, 0.0], [0.0, 5.652, 0.0], [0.0, 0.0, 7.85936]], "positions": [[1.2717, 1.5543, -0.196501], [4.0977, 1.2717, 0.196501], [1.5543, 4.3803, -0.196501], [4.3803, 4.0977, 0.196501], [0.282575, 0.0, 1.96484], [2.543425, 2.826, 1.96484], [1.2717, 1.5543, 4.126181], [4.0977, 1.2717, 3.733179], [1.5543, 4.3803, 4.126181], [4.3803, 4.0977, 3.733179], [-0.282575, 0.0, 5.89452], [3.108575, 2.826, 5.89452], [0.0, 0.0, 0.0], [2.826, 2.826, 0.0], [0.0, 0.0, 3.92968], [2.826, 2.826, 3.92968], [2.826, 0.0, 1.96484], [0.0, 2.826, 1.96484], [2.826, 0.0, 5.89452], [0.0, 2.826, 5.89452]]}, "structure_after_relaxing_A": {"symbols": ["O", "O", "O", "O", "O", "O", "O", "O", "O", "O", "O", "O", "Sn", "Sn", "Sn", "Sn", "Ca", "Ca", "Ca", "Ca"], "cell": [[5.652, 0.0, 0.0], [0.0, 5.652, 0.0], [0.0, 0.0, 7.84548]], "positions": [[1.136622, 1.680415, 7.425896], [3.962622, 1.145585, 0.419583], [1.689378, 4.506415, 7.425896], [4.515378, 3.971585, 0.419583], [0.58528, 0.217076, 1.96137], [2.24072, 3.043076, 1.96137], [1.136622, 1.680415, 4.342323], [3.962622, 1.145585, 3.503156], [1.689378, 4.506415, 4.342323], [4.515378, 3.971585, 3.503156], [5.06672, -0.217076, 5.88411], [3.41128, 2.608924, 5.88411], [0.0, 0.0, 0.0], [2.826, 2.826, 0.0], [-0.0, 0.0, 3.92274], [2.826, 2.826, 3.92274], [2.88889, -0.271544, 1.96137], [-0.06289, 2.554456, 1.96137], [2.76311, 0.271544, 5.88411], [0.06289, 3.097544, 5.88411]]}}, {"material": "SrHf₀.₅Ti₀.₅O₃", "is_an_ordered_model_of_an_alloy": true, "strains_along_the_cell_vectors_in_the_plane_percent": [0.0, 0.0], "principal_strains_in_the_plane_percent": [0.0, 0.0], "strain_along_the_growth_percent": -0.02, "mean_bonds_A": {"Hf–O": 2.069, "Ti–O": 1.965}, "mean_B_O_B_angles_degrees": {"in the plane": 164.8, "across the plane": 163.2}, "electronic_permittivity_r2scan": 4.75, "share_of_exact_exchange": 0.211, "orbitals_of_the_edges_r2scan": {"valence": {"O 2p": 0.992}, "conduction": {"O 2p": 0.022, "Hf 5d": 0.235, "Ti 3d": 0.742}}, "gap_eV": {"r²SCAN": 3.228, "HSE06": 4.367, "dielectric-dependent hybrid": 4.748, "that hybrid with spin–orbit coupling": 4.728}, "structure_before_relaxing_A": {"symbols": ["O", "O", "O", "O", "O", "O", "O", "O", "O", "O", "O", "O", "Hf", "Ti", "Ti", "Hf", "Sr", "Sr", "Sr", "Sr"], "cell": [[5.652, 0.0, 0.0], [0.0, 5.652, 0.0], [0.0, 0.0, 7.993]], "positions": [[1.2717, 1.5543, -0.199828], [4.0977, 1.2717, 0.199828], [1.5543, 4.3803, -0.199828], [4.3803, 4.0977, 0.199828], [0.282595, 0.0, 1.99825], [2.543405, 2.826, 1.99825], [1.2717, 1.5543, 4.196328], [4.0977, 1.2717, 3.796672], [1.5543, 4.3803, 4.196328], [4.3803, 4.0977, 3.796672], [-0.282595, 0.0, 5.99475], [3.108595, 2.826, 5.99475], [0.0, 0.0, 0.0], [2.826, 2.826, 0.0], [0.0, 0.0, 3.9965], [2.826, 2.826, 3.9965], [2.826, 0.0, 1.99825], [0.0, 2.826, 1.99825], [2.826, 0.0, 5.99475], [0.0, 2.826, 5.99475]]}, "structure_after_relaxing_A": {"symbols": ["O", "O", "O", "O", "O", "O", "O", "O", "O", "O", "O", "O", "Hf", "Ti", "Ti", "Hf", "Sr", "Sr", "Sr", "Sr"], "cell": [[5.652, 0.0, 0.0], [0.0, 5.652, 0.0], [-0.010442, 0.0, 7.991041]], "positions": [[1.331865, 1.55878, 7.77469], [4.090434, 1.337869, 0.216589], [1.551123, 4.314131, 7.774452], [4.309693, 4.09322, 0.216352], [0.291221, 0.03151, 2.050276], [2.529558, 2.85751, 1.945245], [1.259213, 1.488131, 4.21211], [4.163086, 1.26722, 3.779169], [1.478472, 4.38478, 4.211872], [4.382345, 4.163869, 3.778931], [5.350337, -0.03151, 5.940766], [3.112, 2.79449, 6.045796], [0.0, 0.0, 0.0], [2.826, 2.826, -0.0], [-0.005221, 0.0, 3.995521], [2.820779, 2.826, 3.995521], [2.840661, -0.074009, 1.99558], [-0.019882, 2.751991, 1.999941], [2.800897, 0.074009, 5.995461], [0.00944, 2.900009, 5.9911]]}}], "superlattice": {"thicknesses_A": {"CaSnO₃": 21.6, "SrHf₀.₅Ti₀.₅O₃": 26.0}, "atoms_held": [1, 3, 6, 8, 11, 14, 17, 20, 23, 26, 29, 31, 34, 36, 39, 42, 45, 48, 51, 53, 56, 59, 63, 66, 70, 73, 76, 79, 82, 85, 89, 92, 95, 98, 102, 105, 108, 111, 115, 118], "structure_before_relaxing_A": {"symbols": ["O", "O", "O", "O", "O", "O", "O", "O", "O", "O", "O", "O", "O", "O", "O", "O", "O", "O", "O", "O", "O", "O", "O", "O", "O", "O", "O", "O", "O", "O", "O", "O", "O", "Sn", "Sn", "Sn", "Sn", "Sn", "Sn", "Sn", "Sn", "Sn", "Sn", "Sn", "Ca", "Ca", "Ca", "Ca", "Ca", "Ca", "Ca", "Ca", "Ca", "Ca", "Ca", "O", "O", "O", "O", "O", "O", "O", "O", "O", "O", "O", "O", "O", "O", "O", "O", "O", "O", "O", "O", "O", "O", "O", "O", "O", "O", "O", "O", "O", "O", "O", "O", "O", "O", "O", "O", "O", "O", "O", "Hf", "Hf", "Hf", "Ti", "Ti", "Ti", "Ti", "Ti", "Ti", "Ti", "Hf", "Hf", "Hf", "Sr", "Sr", "Sr", "Sr", "Sr", "Sr", "Sr", "Sr", "Sr", "Sr", "Sr", "Sr", "Sr"], "cell": [[5.652, 0.0, 0.0], [0.0, 5.652, 0.0], [-0.033936, 0.0, 47.545953]], "positions": [[1.102686, 1.680415, 47.126369], [1.136622, 1.680415, 7.425896], [1.136622, 1.680415, 15.271376], [3.962622, 1.145585, 8.265063], [3.962622, 1.145585, 16.110543], [1.655442, 4.506415, 47.126369], [1.689378, 4.506415, 7.425896], [1.689378, 4.506415, 15.271376], [4.515378, 3.971585, 8.265063], [4.515378, 3.971585, 16.110543], [0.58528, 0.217076, 1.96137], [0.58528, 0.217076, 9.80685], [0.58528, 0.217076, 17.65233], [2.24072, 3.043076, 1.96137], [2.24072, 3.043076, 9.80685], [2.24072, 3.043076, 17.65233], [1.136622, 1.680415, 4.342323], [1.136622, 1.680415, 12.187803], [1.136622, 1.680415, 20.033283], [3.962622, 1.145585, 3.503156], [3.962622, 1.145585, 11.348636], [3.962622, 1.145585, 19.194116], [1.689378, 4.506415, 4.342323], [1.689378, 4.506415, 12.187803], [1.689378, 4.506415, 20.033283], [4.515378, 3.971585, 3.503156], [4.515378, 3.971585, 11.348636], [4.515378, 3.971585, 19.194116], [5.06672, 5.434924, 5.88411], [5.06672, 5.434924, 13.72959], [3.41128, 2.608924, 5.88411], [3.41128, 2.608924, 13.72959], [3.41128, 2.608924, 21.57507], [-0.0, -0.0, 0.0], [-0.0, -0.0, 7.84548], [-0.0, -0.0, 15.69096], [2.826, 2.826, 7.84548], [2.826, 2.826, 15.69096], [-0.0, -0.0, 3.92274], [-0.0, -0.0, 11.76822], [-0.0, -0.0, 19.6137], [2.826, 2.826, 3.92274], [2.826, 2.826, 11.76822], [2.826, 2.826, 19.6137], [2.88889, 5.380456, 1.96137], [2.88889, 5.380456, 9.80685], [2.88889, 5.380456, 17.65233], [5.58911, 2.554456, 1.96137], [5.58911, 2.554456, 9.80685], [5.58911, 2.554456, 17.65233], [2.76311, 0.271544, 5.88411], [2.76311, 0.271544, 13.72959], [0.06289, 3.097544, 5.88411], [0.06289, 3.097544, 13.72959], [0.06289, 3.097544, 21.57507], [1.339697, 1.55878, 23.356479], [1.329255, 1.55878, 31.34752], [1.318813, 1.55878, 39.338561], [4.087824, 1.337869, 23.789419], [4.077382, 1.337869, 31.78046], [4.06694, 1.337869, 39.771501], [4.090434, 1.337869, 0.216589], [1.558955, 4.314131, 23.356241], [1.548513, 4.314131, 31.347282], [1.538071, 4.314131, 39.338323], [4.307083, 4.09322, 23.789182], [4.296641, 4.09322, 31.780223], [4.286199, 4.09322, 39.771264], [4.309693, 4.09322, 0.216352], [0.288611, 0.03151, 25.623106], [0.278169, 0.03151, 33.614147], [0.267727, 0.03151, 41.605188], [2.526948, 2.85751, 25.518075], [2.516506, 2.85751, 33.509116], [2.506064, 2.85751, 41.500157], [1.256603, 1.488131, 27.78494], [1.246161, 1.488131, 35.775981], [1.235719, 1.488131, 43.767022], [4.160476, 1.26722, 27.351999], [4.150034, 1.26722, 35.34304], [4.139592, 1.26722, 43.334081], [1.475862, 4.38478, 27.784702], [1.46542, 4.38478, 35.775743], [1.454978, 4.38478, 43.766784], [4.379735, 4.163869, 27.351761], [4.369293, 4.163869, 35.342802], [4.358851, 4.163869, 43.333843], [5.358169, 5.62049, 21.522555], [5.347727, 5.62049, 29.513596], [5.337285, 5.62049, 37.504637], [5.326843, 5.62049, 45.495678], [3.10939, 2.79449, 29.618626], [3.098948, 2.79449, 37.609667], [3.088506, 2.79449, 45.600708], [-0.00261, -0.0, 23.57283], [-0.013052, -0.0, 31.563871], [-0.023494, -0.0, 39.554912], [2.82339, 2.826, 23.57283], [2.812948, 2.826, 31.563871], [2.802506, 2.826, 39.554912], [2.826, 2.826, -0.0], [-0.007831, -0.0, 27.568351], [-0.018273, -0.0, 35.559392], [-0.028715, -0.0, 43.550433], [2.818169, 2.826, 27.568351], [2.807727, 2.826, 35.559392], [2.797285, 2.826, 43.550433], [2.838051, 5.577991, 25.56841], [2.827609, 5.577991, 33.559451], [2.817167, 5.577991, 41.550492], [5.629508, 2.751991, 25.572771], [5.619066, 2.751991, 33.563812], [5.608624, 2.751991, 41.554853], [2.808729, 0.074009, 21.57725], [2.798287, 0.074009, 29.568291], [2.787845, 0.074009, 37.559332], [2.777403, 0.074009, 45.550373], [0.00683, 2.900009, 29.56393], [-0.003612, 2.900009, 37.554971], [-0.014054, 2.900009, 45.546012]]}, "structure_after_relaxing_A": {"symbols": ["O", "O", "O", "O", "O", "O", "O", "O", "O", "O", "O", "O", "O", "O", "O", "O", "O", "O", "O", "O", "O", "O", "O", "O", "O", "O", "O", "O", "O", "O", "O", "O", "O", "Sn", "Sn", "Sn", "Sn", "Sn", "Sn", "Sn", "Sn", "Sn", "Sn", "Sn", "Ca", "Ca", "Ca", "Ca", "Ca", "Ca", "Ca", "Ca", "Ca", "Ca", "Ca", "O", "O", "O", "O", "O", "O", "O", "O", "O", "O", "O", "O", "O", "O", "O", "O", "O", "O", "O", "O", "O", "O", "O", "O", "O", "O", "O", "O", "O", "O", "O", "O", "O", "O", "O", "O", "O", "O", "O", "Hf", "Hf", "Hf", "Ti", "Ti", "Ti", "Ti", "Ti", "Ti", "Ti", "Hf", "Hf", "Hf", "Sr", "Sr", "Sr", "Sr", "Sr", "Sr", "Sr", "Sr", "Sr", "Sr", "Sr", "Sr", "Sr"], "cell": [[5.652, 0.0, 0.0], [0.0, 5.652, 0.0], [-0.033936, 0.0, 47.545953]], "positions": [[1.244067, 1.617436, 47.270701], [1.136622, 1.680415, 7.425896], [1.138973, 1.677919, 15.258978], [3.962622, 1.145585, 8.265063], [3.963042, 1.1451, 16.118372], [1.596628, 4.380787, 47.267099], [1.689378, 4.506415, 7.425896], [1.690397, 4.508008, 15.277369], [4.515378, 3.971585, 8.265063], [4.516176, 3.973878, 16.114623], [0.556193, 0.192634, 1.964326], [0.58528, 0.217076, 9.80685], [0.579391, 0.232726, 17.646137], [2.317341, 2.981291, 1.914834], [2.24072, 3.043076, 9.80685], [2.243434, 3.022688, 17.646825], [1.135126, 1.672844, 4.329886], [1.136622, 1.680415, 12.187803], [1.110128, 1.695444, 20.039803], [3.948858, 1.126407, 3.478759], [3.962622, 1.145585, 11.348636], [3.950537, 1.144032, 19.24305], [1.682131, 4.493188, 4.317483], [1.689378, 4.506415, 12.187803], [1.645351, 4.471084, 19.967931], [4.515727, 3.960648, 3.470382], [4.515378, 3.971585, 11.348636], [4.47524, 3.989812, 19.199903], [5.063447, 5.428194, 5.879409], [5.06672, 5.434924, 13.72959], [3.409068, 2.605442, 5.874319], [3.41128, 2.608924, 13.72959], [3.304787, 2.781684, 21.637889], [0.005094, -0.024184, 0.012564], [0.0, 0.0, 7.84548], [-0.00154, 0.004892, 15.687218], [2.826, 2.826, 7.84548], [2.826009, 2.823086, 15.690668], [-0.013227, -0.002442, 3.918227], [0.0, 0.0, 11.76822], [0.002008, -0.007043, 19.594963], [2.828744, 2.817358, 3.904551], [2.826, 2.826, 11.76822], [2.806604, 2.817387, 19.621706], [2.878152, 5.381341, 1.89002], [2.88889, 5.380456, 9.80685], [2.884879, 5.370855, 17.656241], [5.591793, 2.583012, 1.89148], [5.58911, 2.554456, 9.80685], [5.587403, 2.571478, 17.669213], [2.754359, 0.266063, 5.866727], [2.76311, 0.271544, 13.72959], [0.066488, 3.091586, 5.873832], [0.06289, 3.097544, 13.72959], [0.061001, 3.057589, 21.65487], [1.260479, 1.641876, 23.283056], [1.329255, 1.55878, 31.34752], [1.319522, 1.560776, 39.346756], [4.032577, 1.311261, 23.835311], [4.077382, 1.337869, 31.78046], [4.068562, 1.342768, 39.777212], [4.024995, 1.25977, 0.318394], [1.571022, 4.346976, 23.35287], [1.548513, 4.314131, 31.347282], [1.537149, 4.317092, 39.347502], [4.318452, 4.086565, 23.854599], [4.296641, 4.09322, 31.780223], [4.28484, 4.098523, 39.777874], [4.397183, 4.020117, 0.321401], [0.310027, 0.059024, 25.627112], [0.278169, 0.03151, 33.614147], [0.261354, 0.036784, 41.621197], [2.512609, 2.853565, 25.516717], [2.516506, 2.85751, 33.509116], [2.508257, 2.85949, 41.512613], [1.27721, 1.477092, 27.80283], [1.246161, 1.488131, 35.775981], [1.232784, 1.494033, 43.782814], [4.181736, 1.287965, 27.358849], [4.150034, 1.26722, 35.34304], [4.141504, 1.28169, 43.344198], [1.465285, 4.375347, 27.786135], [1.46542, 4.38478, 35.775743], [1.443847, 4.389767, 43.779226], [4.369389, 4.185161, 27.345042], [4.369293, 4.163869, 35.342802], [4.347153, 4.181154, 43.346094], [5.251461, 5.468159, 21.58479], [5.347507, 5.621102, 29.515129], [5.337285, 5.62049, 37.504637], [5.292725, 5.615627, 45.530915], [3.112423, 2.802853, 29.619169], [3.098948, 2.79449, 37.609667], [3.106362, 2.784012, 45.625258], [-0.007957, 0.046927, 23.586468], [-0.013052, 0.0, 31.563871], [-0.023964, 0.003801, 39.560579], [2.853193, 2.86973, 23.565712], [2.812948, 2.826, 31.563871], [2.802179, 2.829184, 39.564356], [2.773913, 2.794994, 0.026888], [-0.003132, 0.005091, 27.574], [-0.018273, 0.0, 35.559392], [-0.031169, 0.016691, 43.566906], [2.820181, 2.826073, 27.565964], [2.807727, 2.826, 35.559392], [2.797092, 2.840174, 43.573083], [2.844178, 5.574835, 25.601044], [2.827609, 5.577991, 33.559451], [2.8184, 5.588039, 41.55999], [5.637867, 2.765187, 25.580755], [5.619066, 2.751991, 33.563812], [5.606277, 2.763277, 41.567473], [2.793215, 0.18146, 21.651305], [2.798359, 0.071317, 29.572935], [2.787845, 0.074009, 37.559332], [2.769806, 0.106364, 45.552526], [0.008864, 2.898025, 29.56533], [-0.003612, 2.900009, 37.554971], [-0.025411, 2.940164, 45.554918]]}}, "run_times": ["r²SCAN relaxation of a strained layer in the DFT code, 4 runs (20 atoms): 26 to 135 s each on 16 vCPUs (AMD EPYC, Intel Xeon).", "r²SCAN bands and permittivity of a strained layer in the DFT code, 2 runs (20 atoms): 56 to 79 s each on 16 vCPUs (AMD EPYC).", "r²SCAN, HSE06, dielectric-dependent hybrid and spin–orbit levels of a strained layer in the DFT code, 2 runs (20 atoms): 122 to 200 s each on 16 vCPUs (AMD EPYC, Intel Xeon).", "r²SCAN relaxation of the superlattice (120 atoms): 261 s on 16 vCPUs (Intel Xeon)."]}